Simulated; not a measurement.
{"material": "ErPt₂ on AlGaN₂(0001)", "family": "contacts to nitride semiconductors", "design": {"semiconductor": "AlGaN2", "face": "(0001)", "contact": "ErPt2"}, "name": "ErPt₂ on AlGaN₂(0001)", "semiconductor": "AlGaN2", "semiconductor_face": "(0001)", "contact": "ErPt2", "contact_structure": "relaxed from COD 1524291", "contact_space_group": "Fd-3m", "spin": "none, so any magnetic order is left out", "terminating_element": null, "segregated_element": null, "method": "Periodic cells of alternating semiconductor and contact, each with two interfaces and its own orientation of the contact, which takes the strain. The learned potential PET-MAD chose each cell's endings and arrangement. Our DFT code then relaxed all but the semiconductor's middle in r²SCAN (PAW, 480 eV). A barrier joins r²SCAN's Fermi level to the bulk's HSE06 band edges through the electrostatic potential in that middle, with spin–orbit coupling in the valence edge. It is the named face's, and the interface energy is the mean of that face's and the opposite one's. The interface energy is against the bulk semiconductor and the strained contact, whose strain energy is the learned potential's, at the chemical potentials given, which are in the middle of any range that is left free, and against the pure element for any added atoms. That with no reservoir has each cell at the potentials that favour it least, of those that the two crystals allow with the difference between the two mixed elements held as given. A relaxation has settled once its forces are under 0.12 eV/Å and the next step promises under 0.03 eV, or once they are under 0.35 eV/Å and two steps have gained under 0.03 eV.", "check_against_measurements": {"summary": "This method failed its comparison with measurements on such contacts. Against published electron barriers of 13 contacts on GaN and AlN, it was 1.16 eV off (root mean square), though studies of n-type and p-type layers differ by more than that among themselves. Within one study, the difference between two contacts was 1.00 eV off, which is worse than the 0.42 eV of predicting none. AlGaN₂, BN, most compounds and interface energies are unchecked. That comparison came before the search was made to favour stoichiometric faces, and a rerun of most of its cases was still worse than predicting none. The calculated gaps of GaN and AlN are 3.15 and 5.61 eV, against a measured 3.43 (Liu et al., MRS Proceedings) and 6.02 (Physical Review B 82, 075208, 2010). So these values are this method's, and aren't known to be a real contact's.", "properties": {}}, "known_limit": "Where our DFT code holds a lanthanide's 4f shell in the core, it uses pslibrary's PAW files with an added f projector. That projector was set by agreement with VASP, so a repeat in VASP isn't wholly independent.", "notes": ["with one cell, the barrier is that of the arrangement found, and another search could give a different one", "across this face the ordered alloy is a stack of pure planes, and each face is tried with only three of its four endings, so which parent compound's layer the contact meets, and a surplus of up to a plane, needn't be a preference", "on this polar face the barrier is rough, as the potential's slope in the semiconductor's middle is followed in a straight line to the face", "the 4f electrons of Er are held in the core, as for a trivalent atom", "every interface is clean and at 0 K; the search lets the outer 3 to 4 Å of each crystal mix, which for a reactive metal can take up most or all of the contact, as that may be only 11 Å thick", "the search is short and can miss the lowest arrangement, and the barriers have no image lowering or band bending", "the k-mesh is shifted to leave out the zone's centre, so states at a band's very edge aren't sampled; a negative barrier means that the Fermi level lies in the band, and its size is rough", "VASP supplied the band edges' small steps from the k-mesh to the true extrema, and the spin–orbit shift", "the learned potential was given Y in place of Er", "the two mixed elements' chemical potentials differ as the energies of formation of AlN and GaN do, or as nearly as the contact allows", "in choosing the cells, any more or less N than a stoichiometric face has was priced at whichever end of the semiconductor's range of chemical potentials favours it least", "AlGaN₂ is an ordered crystal, which stands for the alloy with equal parts", "the search could add or remove outer atoms, so the element that meets the contact needn't be the one that usually ends this face"], "electron_barrier_eV": 1.5, "hole_barrier_eV": 2.68, "hse06_band_gap_eV": 4.18, "interface_energy_J_per_m2": 1.16, "interface_energy_with_no_reservoir_J_per_m2": 2.01, "values_are": "means over the cells", "cells_without_a_result": 0, "barrier_standard_error_eV": 0.27, "barrier_standard_error_is": "from the 0.27 eV by which such a contact's cells usually scatter", "chemical_potentials_against_the_elements_eV": {"Al": -2.6, "Ga": -0.65, "N": -0.65, "Er": -1.82, "Pt": -0.91}, "cells": [{"contact_face": "(111)", "contact_strains_percent": [1.4, 1.4], "area_angstrom2": 25.7, "formula": "Al12Er7Ga14N26Pt11", "electron_barrier_eV": 1.5, "hole_barrier_eV": 2.68, "interface_energy_J_per_m2": 1.16, "rough_electron_barrier_at_the_opposite_face_eV": 0.61, "k_mesh": [6, 6, 1], "largest_force_eV_per_angstrom": 0.044, "relaxation_settled": true, "thickest_mixed_layer_angstrom": 0.0, "contact_atoms": 18, "contact_atoms_over_3.6_angstrom_from_the_semiconductors": 12, "structure_from_the_learned_potential": {"lattice_angstrom": [[0.0, 5.448, 0.0], [-4.718, -2.724, 0.0], [-0.046, -2.273, 36.203]], "species": ["Pt", "Pt", "Pt", "Er", "Er", "N", "N", "N", "Ga", "Ga", "Ga", "N", "N", "N", "Al", "Al", "Al", "N", "N", "N", "Ga", "Ga", "Ga", "N", "N", "N", "Al", "Al", "Al", "N", "N", "N", "Ga", "Ga", "Ga", "N", "N", "N", "Al", "Al", "Al", "N", "N", "N", "Ga", "Ga", "Ga", "Al", "N", "N", "N", "Al", "Al", "N", "N", "Ga", "Ga", "Er", "Pt", "Pt", "Pt", "Er", "Pt", "Er", "Pt", "Pt", "Pt", "Er", "Pt", "Er"], "cartesian_positions_angstrom": [[-2.498, 2.207, -14.46], [-0.012, 1.109, -14.437], [-2.212, -0.498, -14.419], [0.002, 3.632, -12.789], [-3.145, 3.63, -12.042], [-3.198, -0.02, -10.616], [-1.565, 2.776, -10.616], [-4.677, 2.689, -10.614], [-1.531, -0.855, -9.839], [-3.121, 1.752, -9.838], [-0.068, 1.825, -9.839], [-1.57, -0.899, -7.913], [-3.137, 1.808, -7.912], [-0.009, 1.813, -7.912], [-3.148, -0.004, -7.306], [-4.713, 2.724, -7.306], [-1.575, 2.728, -7.306], [-3.148, -0.001, -5.438], [0.001, -0.0, -5.439], [-1.574, 2.727, -5.438], [-4.72, -0.908, -4.75], [-1.573, 4.542, -4.75], [-3.146, 1.816, -4.75], [-4.718, -0.908, -2.798], [-1.573, 4.54, -2.798], [-3.145, 1.816, -2.798], [-3.145, 0.0, -2.226], [0.0, 0.0, -2.226], [-1.573, 2.724, -2.226], [-3.145, 0.0, -0.334], [0.0, 0.0, -0.334], [-1.573, 2.724, -0.334], [-4.718, -0.908, 0.334], [-1.573, 4.54, 0.334], [-3.145, 1.816, 0.334], [-4.718, -0.908, 2.3], [-1.573, 4.54, 2.3], [-3.145, 1.816, 2.3], [-3.145, 0.0, 2.872], [0.0, 0.0, 2.872], [-1.573, 2.724, 2.872], [-3.146, -0.001, 4.768], [-0.005, -0.001, 4.859], [-1.575, 2.725, 4.768], [-4.72, -0.86, 5.406], [-1.617, 4.516, 5.414], [-3.107, 1.794, 5.405], [-0.001, -0.001, 7.497], [-3.13, 1.808, 7.403], [-4.717, -0.89, 7.406], [-1.593, 4.527, 7.433], [-3.154, 0.01, 8.054], [-1.573, 2.711, 8.054], [-3.216, 0.051, 9.894], [-1.57, 2.635, 9.897], [-0.029, 1.918, 10.776], [-3.06, 1.724, 10.814], [-1.783, 4.41, 11.3], [-4.172, -2.397, 12.588], [-4.25, 0.341, 13.127], [-1.856, 1.598, 13.17], [-1.756, 4.267, 14.661], [-0.015, 1.305, 15.135], [-3.303, 1.524, 15.769], [-0.917, 2.825, 17.232], [-3.265, -1.222, 17.412], [-0.89, 0.11, 17.406], [-3.218, 1.416, 19.067], [-1.608, 4.068, 19.527], [-0.065, 1.41, 20.097]]}, "structure_relaxed_in_r2scan": {"lattice_angstrom": [[0.0, 5.448, 0.0], [-4.718, -2.724, 0.0], [-0.04, -2.273, 35.902]], "species": ["Pt", "Pt", "Pt", "Er", "Er", "N", "N", "N", "Ga", "Ga", "Ga", "N", "N", "N", "Al", "Al", "Al", "N", "N", "N", "Ga", "Ga", "Ga", "N", "N", "N", "Al", "Al", "Al", "N", "N", "N", "Ga", "Ga", "Ga", "N", "N", "N", "Al", "Al", "Al", "N", "N", "N", "Ga", "Ga", "Ga", "Al", "N", "N", "N", "Al", "Al", "N", "N", "Ga", "Ga", "Er", "Pt", "Pt", "Pt", "Er", "Pt", "Er", "Pt", "Pt", "Pt", "Er", "Pt", "Er"], "cartesian_positions_angstrom": [[-2.538, 2.187, -14.397], [-0.014, 1.151, -14.386], [-2.186, -0.513, -14.348], [0.01, 3.644, -12.905], [-3.142, 3.633, -12.062], [-3.189, -0.031, -10.571], [-1.578, 2.777, -10.572], [-4.669, 2.701, -10.575], [-1.532, -0.858, -9.847], [-3.123, 1.756, -9.847], [-0.063, 1.826, -9.848], [-1.569, -0.9, -7.89], [-3.14, 1.809, -7.89], [-0.008, 1.814, -7.891], [-3.146, -0.004, -7.315], [-4.714, 2.725, -7.314], [-1.575, 2.727, -7.315], [-3.147, -0.002, -5.426], [0.002, -0.0, -5.425], [-1.573, 2.726, -5.425], [-4.719, -0.908, -4.756], [-1.572, 4.541, -4.756], [-3.145, 1.815, -4.756], [-4.718, -0.908, -2.798], [-1.573, 4.54, -2.798], [-3.145, 1.816, -2.798], [-3.145, 0.0, -2.226], [0.0, 0.0, -2.226], [-1.573, 2.724, -2.226], [-3.145, 0.0, -0.334], [0.0, 0.0, -0.334], [-1.573, 2.724, -0.334], [-4.718, -0.908, 0.334], [-1.573, 4.54, 0.334], [-3.145, 1.816, 0.334], [-4.718, -0.908, 2.3], [-1.573, 4.54, 2.3], [-3.145, 1.816, 2.3], [-3.145, 0.0, 2.872], [0.0, 0.0, 2.872], [-1.573, 2.724, 2.872], [-3.141, -0.0, 4.762], [-0.002, -0.002, 4.762], [-1.574, 2.727, 4.762], [-4.717, -0.906, 5.424], [-1.572, 4.539, 5.442], [-3.146, 1.816, 5.432], [0.002, 0.01, 7.951], [-3.153, 1.819, 7.39], [-4.715, -0.906, 7.376], [-1.569, 4.538, 7.416], [-3.149, 0.004, 7.998], [-1.574, 2.709, 7.997], [-3.217, -0.019, 9.853], [-1.571, 2.581, 9.846], [-0.011, 1.602, 10.474], [-3.149, 1.723, 10.666], [-1.695, 4.377, 11.125], [-4.149, -2.416, 12.547], [-4.209, 0.34, 13.009], [-1.854, 1.634, 13.035], [-1.768, 4.288, 14.473], [-0.046, 1.313, 14.968], [-3.331, 1.548, 15.581], [-0.952, 2.876, 16.991], [-3.299, -1.184, 17.218], [-0.935, 0.154, 17.228], [-3.237, 1.447, 18.846], [-1.617, 4.058, 19.314], [-0.081, 1.432, 19.813]]}}], "notes_on_the_results": {"notes": ["the search could add or remove atoms at the chemical potentials given, as if from a reservoir, and the interface energy includes what that gained; had the two crystals been their only source, with pure elements left over or the alloy's proportions shifted, the same cells would give 2.01 J/m², or less if those elements reacted in turn"]}, "run_times": ["structure search with the learned potential PET-MAD (70 atoms): 263 s on 16 vCPUs (Intel Xeon).", "r²SCAN relaxation in our DFT code (70 atoms): 139 s on 16 vCPUs (AMD EPYC).", "r²SCAN single point in our DFT code (70 atoms): 167 s on 16 vCPUs (AMD EPYC)."]}